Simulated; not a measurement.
{"formula": "Ca5Al2P6", "space_group": "Pbam", "property": "point defect", "of": {"defect": "interstitial H"}, "method": {"name": "DD-RSH-CAM supercell at one k-point, with the atoms held where r²SCAN left them after a search in PBEsol, and corrected for its size", "program": "VASP 6.6.1, with our DFT code for the band gap and the permittivities, and pydefect 0.10.1 for the correction", "known_error": "Hydrogen's levels were 0.13 eV from measured ones on average in eight semiconductors."}, "notes": ["Charges from +1 to −1 were calculated, in a supercell of 78 atoms whose images lie 11.1 Å apart. There, at one mean-value k-point, away from Γ, VASP relaxed twelve defect structures with PBEsol, and then, with r²SCAN, the best at each charge that the defect held. A relaxation stops, often at its first step in the second functional, once it is predicted to gain under 4 meV more in the first or 8 meV in the second, and that gain is counted. One that runs out of steps may have up to 50 meV left. The size correction (after Kumagai and Oba) uses a static permittivity of 14.8 to 16.6 by axis.", "Only its likeliest places were calculated, so a lower one may have been missed. Only the nearest neighbours are listed, so longer bonds may be left out."], "caution": "Some of these results are doubtful; see the notes after them.", "values": {"host_band_gap_eV": 1.29, "stable_charges": null, "transition_levels": [{"charges": "+1/-1", "above_valence_band_eV": null, "below_conduction_band_eV": null}]}, "structure": {"cell": {"a": 11.111, "b": 12.765, "c": 4.026}, "sites": [["Ca", "2a", 0, 0, 0], ["Ca", "4g", 0.0891, 0.2536, 0], ["Ca", "4g", 0.1782, 0.5101, 0], ["Al", "4h", 0.1707, 0.7115, 0.5], ["P", "4g", 0.1592, 0.8134, 0], ["P", "4h", 0.0139, 0.4121, 0.5], ["P", "4h", 0.1594, 0.1008, 0.5]], "relaxed_in": "r²SCAN", "starting_structure": "a calculated one from the Alexandria database"}, "ground_state": {"method": "r²SCAN", "program": "our DFT code", "energy_above_hull_meV_per_atom": 12, "magnetic_order": "none"}, "notes_on_the_results": {"notes": ["VASP then ran DD-RSH-CAM on two of the defect's structures and on the perfect cell, with the atoms held. Those are the states that were stable in r²SCAN or might become so, and the hybrid hasn't tested any other charge. The valence-band top is the perfect cell's highest level, moved by r²SCAN's step from its k-point to the true top, and the gap of 1.3 eV is DD-RSH-CAM's by our DFT code. DD-RSH-CAM's share of exact exchange falls from 100% at short range to 12% at long range, which is the inverse of the crystal's electronic permittivity, and is half way between at 0.4 Å.", "As the Fermi level rises through the gap, the defect's charge seems to go from +1 to −1. (+1/−1) isn't settled: at a charge of 0, its electron might trap itself in so polar a crystal, and no distortion that would trap it was calculated. Whatever that state's energy, the charges +1 and −1 cross 0.70 eV above the valence-band top and 0.59 eV below the conduction-band bottom, so the donor level is at least that deep. The charge of −1 may not be stable at all, since the state at a charge of 0 may lie lower.", "Counting from the valence-band top, the study from r²SCAN's energies, in HSE06's gap of 1.2 eV, has (+1/−1) unsettled at 0.59 eV.", "At a charge of +1, it has 1 P at 1.44 Å. At a charge of −1, it has 1 Al at 1.74 Å and 1 P at 1.98 Å.", "The remaining notes are on the crystal's structure and ground state.", "At its size, the gap in r²SCAN is typically 20 to 40% too narrow, by our tests, and can be under half the real one."]}, "run_times": {"this_property": ["Our DFT code, r²SCAN DFPT permittivity and Born charges with their ground state (26 atoms, 48 k-points, 144-point k-mesh for the density and further k-points of its own for the field's response): 3.6 min on 16 vCPUs (AMD EPYC).", "Our DFT code, RPA@r²SCAN dielectric matrix at one q-point with its ground state (26 atoms, 2 k-points, 2,382 empty bands, 100 eV screening cutoff): 2.9 min on 16 vCPUs (AMD EPYC).", "Our DFT code, DD-RSH-CAM single point (26 atoms, 32 k-points): 4.1 min on 32 vCPUs (Intel Xeon).", "Our DFT code, DD-RSH-CAM's screened stand-in single point with band energies (26 atoms, 32 k-points, bands at 2 k-points): 2.7 min on 32 vCPUs (AMD EPYC).", "Our DFT code, r²SCAN single point (26 atoms, 20 k-points): 8 s on 4 vCPUs (AMD EPYC).", "Our DFT code, HSE06 single point with band energies (26 atoms, 32 k-points, bands at 2 k-points): 3.2 min on 32 vCPUs (AMD EPYC).", "Our DFT code, r²SCAN single point with band energies (26 atoms, 63 k-points, bands at 4 k-points): 7 s on 16 vCPUs (AMD EPYC).", "Our DFT code, r²SCAN DFPT Γ-point phonons, permittivity and Born charges with their ground state (26 atoms, 48 k-points, 144-point k-mesh for the density and further k-points of its own for the field's response): 5.3 min on 16 vCPUs (AMD EPYC).", "pydefect, finite-size charge corrections, 24 runs: 2 to 4 s each on 4 vCPUs, summing to 62 s.", "Its runs, timed or not, include those on the perfect crystal, and the semilocal search for the defect's structures."]}}